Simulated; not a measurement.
{"material": "amorphous B₅₇Si₂₃Al₂₀ oxide", "family": "silicate glasses and oxynitrides", "design": {"base": "B", "second": "Si", "second_percent": 23, "third": "Al", "third_percent": 20, "fourth": null, "fourth_percent": 0, "nitrogen": 0}, "nominal_atomic_percent": {"Al": 7.65, "B": 21.8, "O": 61.76, "Si": 8.8}, "method": "One cell of this glass, which learned potentials quenched from the melt and DFT then relaxed. One cell's values scatter about the glass's. Springs kept the hot anions from pairing. So fast a quench leaves more disorder than a real glass has, and the composition may really crystallise or unmix. VASP then calculated the cells in r²SCAN+rVV10 at one k-point, without spin. A cell counts as relaxed if no force is over 0.15 eV/Å. A learned potential proposes how the ions follow a strain or a field, and directions in which it slides are pinned. That can leave one cell's modulus a fifth too high. The moduli are Voigt's averages, an upper bound. Neighbours are counted within 1.32 times the cation's usual distance to its three nearest anions, and their means are over the cations. The mean bond length averages each kind of bond's median. The formation energy is from the elements' crystals and molecules, whose runs had their own cutoff and k-meshes, with no correction. The electrons' responses are plain r²SCAN's. The spectrum is of independent electrons on a finer mesh, with the empty bands raised by HSE06's shift. Tauc's line is fitted where α is 30,000 to 200,000 per cm, and no gap is given where it ends well below the cells' lowest transitions. The index is at 633 nm, from ε∞ in a finite field, with that spectrum's dispersion.", "check_against_measurements": {"summary": "Against measurements on dense films and bulk glasses of oxides and oxynitrides, this method's mean error, and its root-mean-square error in a change, were: density 1% low and 5% (45 cases); Young's modulus 18% low and 21% (29 cases); index 1% high and 3% (34 cases); dielectric constant κ 3% low and 37% (76 cases); Tauc gap 13% low and 23% (31 cases, and 1 with no value). Over amorphous materials of all sorts, they were 1% high and 2% for 50 bond lengths, and 1% high and 13% for 53 coordination numbers. No formation energy or thermal conductivity was compared.", "properties": {"density": {"bar": "met", "least_change_taken_as_resolved": "12%"}, "Young's modulus": {"bar": "missed, with an error in a change of 21% (23% among films), against a bar of 11% and 64% for predicting no change", "least_change_taken_as_resolved": "26%"}, "refractive index": {"bar": "missed, with an error in a change of 4.1% among films, against a bar of 3.5% and 19% for predicting no change", "least_change_taken_as_resolved": "7%"}, "dielectric constant κ": {"bar": "missed, with an error in a change of 37% (45% among films), against a bar of 15% and 90% for predicting no change", "least_change_taken_as_resolved": "57%"}, "Tauc gap": {"bar": "missed, with an error in a change of 23%, against a bar of 9% and 39% for predicting no change", "least_change_taken_as_resolved": "26%"}, "mean bond length": {"bar": "missed, with an error in a change of 2.7% among films, against a bar of 2% and 22% for predicting no change", "least_change_taken_as_resolved": "4%"}, "mean coordination number": {"bar": "missed, with an error in a change of 13% (15% among films), against a bar of 10% and 69% for predicting no change", "least_change_taken_as_resolved": "17%"}}}, "atoms_in_the_cell": {"Al": 8, "B": 22, "O": 63, "Si": 9}, "density_g_per_cm3": 2.19, "youngs_modulus_gpa": 44.714, "mean_coordination": 3.513, "mean_bond_length_angstrom": 1.544, "formation_energy_ev_per_atom": -2.727, "static_dielectric_constant": 4.337, "refractive_index": 1.502, "tauc_gap_ev": 7.364, "bulk_modulus_gpa": 29.303, "shear_modulus_gpa": 17.948, "electronic_dielectric_constant": 2.231, "hse06_gap_between_levels_at_gamma_ev": 6.486, "failures": [], "structure_from_the_learned_potential": {"cubic_cell_side_angstrom": 10.912, "positions_angstrom": {"Al": [[0.847, 8.903, 6.615], [3.94, 1.918, 5.504], [10.301, 3.249, 9.173], [8.34, 0.878, 8.762], [5.748, 1.321, 2.788], [5.566, 4.025, 6.378], [3.724, 9.526, 5.67], [7.697, 5.314, 4.258]], "B": [[10.645, 7.784, 9.096], [4.938, 6.957, 6.595], [9.763, 9.715, 4.761], [8.143, 3.201, 7.264], [5.429, 3.602, 3.686], [8.333, 4.457, 10.863], [4.829, 10.359, 1.115], [4.344, 8.84, 3.053], [8.251, 7.982, 8.883], [8.435, 6.436, 6.909], [10.181, 1.094, 10.79], [8.073, 10.764, 6.392], [10.637, 5.061, 7.17], [10.575, 7.888, 3.528], [5.896, 1.673, 9.761], [1.104, 9.033, 1.912], [4.448, 6.909, 0.147], [3.375, 4.208, 4.373], [1.847, 1.442, 10.039], [0.504, 6.545, 5.368], [7.933, 0.478, 3.971], [3.799, 2.807, 10.315]], "O": [[4.648, 8.157, 6.356], [4.705, 0.698, 1.607], [9.368, 7.613, 9.579], [7.134, 4.678, 0.34], [5.173, 5.755, 6.854], [6.542, 1.016, 8.727], [4.513, 10.556, 8.204], [0.166, 1.858, 9.953], [3.502, 9.28, 3.991], [7.014, 3.873, 7.419], [6.754, 0.048, 6.415], [6.331, 4.15, 4.676], [2.394, 9.765, 6.897], [8.745, 2.861, 6.096], [7.202, 6.163, 2.854], [10.479, 0.948, 1.183], [5.085, 2.208, 6.911], [5.197, 7.627, 10.148], [3.108, 6.795, 10.854], [0.228, 4.143, 8.021], [5.049, 2.212, 4.101], [9.438, 5.682, 7.506], [1.608, 8.866, 0.679], [0.384, 5.356, 6.03], [1.978, 0.681, 0.304], [1.39, 7.48, 5.784], [4.315, 4.417, 3.398], [9.052, 0.612, 10.278], [4.271, 9.26, 1.718], [3.841, 3.831, 5.637], [10.87, 8.572, 8.037], [2.736, 8.967, 9.321], [8.977, 4.245, 3.818], [5.618, 10.164, 10.91], [6.855, 0.088, 3.32], [9.631, 8.903, 3.694], [0.763, 7.178, 9.781], [10.768, 9.859, 5.574], [7.922, 6.23, 5.702], [0.584, 7.944, 2.55], [8.891, 10.845, 7.419], [5.334, 7.929, 3.327], [7.893, 7.473, 7.672], [9.498, 4.211, 10.502], [2.474, 2.746, 10.163], [1.117, 10.27, 2.487], [8.496, 1.676, 3.804], [1.551, 1.983, 2.594], [2.106, 0.683, 8.854], [4.49, 3.761, 0.167], [6.939, 8.153, 1.123], [10.832, 2.516, 4.594], [6.629, 2.254, 10.771], [7.392, 8.9, 9.462], [8.552, 10.529, 5.022], [2.058, 4.066, 4.071], [6.137, 3.121, 2.294], [10.529, 6.805, 4.348], [5.053, 6.349, 1.24], [4.57, 1.867, 9.657], [4.446, 0.198, 5.838], [8.789, 2.609, 8.418], [2.309, 1.618, 5.08]], "Si": [[1.445, 2.546, 4.115], [2.062, 7.93, 10.37], [5.981, 3.498, 0.714], [2.924, 10.283, 8.42], [6.174, 7.138, 2.163], [9.292, 2.896, 4.564], [1.124, 0.76, 1.664], [6.313, 8.708, 10.641], [5.427, 0.603, 7.221]]}}, "structure_relaxed_by_dft": {"cubic_cell_side_angstrom": 10.913, "positions_angstrom": {"Al": [[0.854, 8.92, 6.602], [3.942, 1.927, 5.515], [10.297, 3.222, 9.182], [8.338, 0.852, 8.771], [5.735, 1.329, 2.788], [5.571, 4.035, 6.389], [3.725, 9.534, 5.676], [7.695, 5.314, 4.256]], "B": [[10.657, 7.787, 9.076], [4.942, 6.968, 6.61], [9.766, 9.721, 4.749], [8.134, 3.184, 7.271], [5.427, 3.613, 3.684], [8.34, 4.453, 10.88], [4.818, 10.378, 1.106], [4.352, 8.853, 3.052], [8.26, 8.014, 8.866], [8.444, 6.457, 6.896], [10.174, 1.067, 10.811], [8.071, 10.761, 6.389], [10.648, 5.063, 7.179], [10.58, 7.878, 3.531], [5.889, 1.662, 9.767], [1.118, 9.014, 1.912], [4.463, 6.912, 0.137], [3.371, 4.221, 4.374], [1.833, 1.436, 10.048], [0.516, 6.55, 5.371], [7.918, 0.465, 3.966], [3.787, 2.806, 10.315]], "O": [[4.647, 8.169, 6.371], [4.689, 0.715, 1.605], [9.375, 7.635, 9.564], [7.135, 4.674, 0.339], [5.185, 5.765, 6.861], [6.54, 1.012, 8.725], [4.519, 10.559, 8.21], [0.161, 1.833, 9.969], [3.511, 9.291, 3.994], [7.018, 3.881, 7.429], [6.753, 0.075, 6.396], [6.33, 4.159, 4.677], [2.399, 9.771, 6.9], [8.72, 2.832, 6.096], [7.209, 6.164, 2.849], [10.483, 0.918, 1.203], [5.095, 2.222, 6.913], [5.222, 7.63, 10.141], [3.124, 6.789, 10.834], [0.209, 4.128, 8.029], [5.041, 2.219, 4.104], [9.449, 5.704, 7.493], [1.591, 8.844, 0.665], [0.419, 5.368, 6.052], [1.978, 0.678, 0.318], [1.4, 7.503, 5.762], [4.31, 4.427, 3.393], [9.041, 0.591, 10.295], [4.275, 9.268, 1.712], [3.847, 3.846, 5.638], [10.877, 8.575, 8.014], [2.751, 8.969, 9.328], [8.97, 4.237, 3.824], [5.614, 10.182, 10.902], [6.836, 0.086, 3.31], [9.637, 8.901, 3.686], [0.775, 7.169, 9.749], [10.772, 9.873, 5.564], [7.917, 6.226, 5.698], [0.606, 7.928, 2.567], [8.878, 10.81, 7.429], [5.352, 7.947, 3.324], [7.909, 7.511, 7.648], [9.496, 4.182, 10.509], [2.46, 2.744, 10.169], [1.146, 10.251, 2.492], [8.494, 1.661, 3.799], [1.537, 1.969, 2.621], [2.095, 0.672, 8.861], [4.49, 3.767, 0.155], [6.945, 8.174, 1.117], [10.823, 2.516, 4.615], [6.624, 2.245, 10.78], [7.401, 8.929, 9.453], [8.548, 10.521, 5.016], [2.049, 4.071, 4.077], [6.129, 3.127, 2.295], [10.524, 6.8, 4.361], [5.066, 6.363, 1.242], [4.561, 1.86, 9.661], [4.44, 0.209, 5.848], [8.788, 2.581, 8.419], [2.304, 1.64, 5.112]], "Si": [[1.433, 2.55, 4.135], [2.068, 7.919, 10.359], [5.978, 3.501, 0.71], [2.928, 10.283, 8.424], [6.19, 7.152, 2.16], [9.278, 2.882, 4.57], [1.131, 0.745, 1.683], [6.322, 8.732, 10.632], [5.433, 0.61, 7.226]]}}, "run_times": ["melt and quench on the learned potential PET-MAD-S 1.6 (with VASP's single points, to correct its pressure), 6 runs (102 atoms): 5,648 to 7,483 s each on 4 vCPUs (AMD EPYC).", "r²SCAN+rVV10 relaxation in VASP, 6 runs (102 atoms): 296 to 433 s each on 16 vCPUs (AMD EPYC, Intel Xeon).", "r²SCAN response to a field in VASP, 4 runs (102 atoms): 824 to 3,553 s each on 16 vCPUs (AMD EPYC, Intel Xeon).", "r²SCAN+rVV10 force constants in VASP, 4 runs (102 atoms): 397 to 867 s each on 16 vCPUs (AMD EPYC).", "r²SCAN+rVV10 elastic constants in VASP, 6 runs (102 atoms): 820 to 1,122 s each on 16 vCPUs (AMD EPYC, Intel Xeon).", "HSE06 levels in VASP, 4 runs (102 atoms): 105 to 162 s each on 16 vCPUs (AMD EPYC).", "r²SCAN optical spectrum in VASP, 4 runs (102 atoms): 486 to 555 s each on 16 vCPUs (AMD EPYC).", "r²SCAN response to a field in VASP (again, by damped steps, as the Born charges had missed their sum rule), 2 runs (102 atoms): 1,137 to 1,705 s each on 16 vCPUs (AMD EPYC)."]}